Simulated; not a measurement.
{"formula": "InAlSe3", "space_group": "Cmc2_1", "property": "electronic permittivity and Born charges", "method": {"name": "HSE06 perturbation theory, with the ions held, on the structure from r²SCAN+rVV10", "program": "dft", "known_error": "In our tests of HSE06 on 19 crystals without moments, the electronic permittivity was typically 2% from the measured one, and at worst 35% too low."}, "notes": ["The indices and the reflectance, at normal incidence, hold well below the gap and above the vibrations, and the polarisability is by Clausius and Mossotti's relation. A single permittivity is a mean over directions, and the single index and the reflectance follow from the mean electronic permittivity. The principal indices are listed lowest first, and the birefringence is their spread.", "Tensors have x along a and y in the plane of a and b, and a Born tensor is that of the atom at its site's listed position, with a row for each direction of the field. An element's sites are numbered in the structure's order.", "The structure's stability wasn't tested in HSE06.", "The remaining notes are on the crystal's structure and ground state.", "The gap in r²SCAN+rVV10 is typically 20 to 30% too narrow, by our tests."], "caution": "Some of these results are doubtful; see the notes after them.", "values": {"electronic_permittivity": 6.54, "refractive_index": 2.56, "principal_refractive_indices": [2.368, 2.645, 2.651], "birefringence": 0.282, "reflectance_below_the_gap": 0.192, "electronic_polarisability_Å3_per_formula_unit": 19.9, "electronic_permittivity_tensor": [[6.99, 0, 0], [0, 5.61, 0], [0, 0, 7.03]], "born_charges_e": [{"site": "In", "mean": 3.53, "tensor": [[4.02, 0, 0], [0, 2.7, 0.39], [0, 0.46, 3.86]]}, {"site": "Al", "mean": 2.39, "tensor": [[2.66, 0, 0], [0, 1.38, -0.08], [0, -0.63, 3.12]]}, {"site": "Se1", "mean": -1.8, "tensor": [[-2.58, 0, 0], [0, -1.01, -0.23], [0, -0.36, -1.82]]}, {"site": "Se2", "mean": -2.17, "tensor": [[-2.04, 0, 0], [0, -2.12, -0.28], [0, -0.3, -2.34]]}, {"site": "Se3", "mean": -1.95, "tensor": [[-2.07, 0, 0], [0, -0.95, -0.45], [0, -0.17, -2.83]]}]}, "structure": {"cell": {"a": 3.927, "b": 20.327, "c": 6.438}, "sites": [["In", "4a", 0, 0.1652, 0], ["Al", "4a", 0, 0.3828, 0.0633], ["Se", "4a", 0, 0.0638, 0.7053], ["Se", "4a", 0, 0.2784, 0.2465], ["Se", "4a", 0, 0.3973, 0.6995]], "relaxed_in": "r²SCAN+rVV10", "starting_structure": "a calculated one from the Alexandria database"}, "ground_state": {"method": "r²SCAN+rVV10", "program": "dft", "energy_above_hull_meV_per_atom": 8, "magnetic_order": "none"}, "notes_on_the_results": {"notes": ["Those differ slightly, which adds to the error of any difference between the runs, and can by itself fail a check.", "The field's first k-mesh was too coarse, so HSE06's response is from a finer one.", "Light that passes straight through the layers has indices of 2.645 and 2.651, which differ by 0.006.", "The remaining notes are on the crystal's structure and ground state.", "The crystal lies 8 meV per atom above another structure of this formula, one from the Materials Project in space group P6_1."]}, "run_times": {"this_property": ["HSE06 single point (10 atoms, 20 k-points): 10 s on 16 vCPUs (AMD EPYC).", "HSE06 DFPT permittivity and Born charges with their ground state (10 atoms, 20 k-points): 8.1 min on 16 vCPUs (AMD EPYC).", "r²SCAN DFPT permittivity and Born charges with their ground state (10 atoms, 20 k-points): 78 s on 4 vCPUs (AMD EPYC).", "r²SCAN DFPT permittivity and Born charges with their ground state (10 atoms, 60 k-points, further k-points of its own for the field's response): 41 s on 16 vCPUs (AMD EPYC).", "HSE06 DFPT permittivity and Born charges with their ground state (10 atoms, 100 k-points, further k-points of its own for the field's response): 2.5 min on 32 vCPUs (AMD EPYC).", "Together these used 3.8 vCPU-hours."]}}